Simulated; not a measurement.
{"film": "amorphous In–Ga–Sn–Zn oxide (In:Ga:Sn:Zn = 2:1:1:2)", "defect": "a proton", "series": "Protons in whole cells of amorphous oxides, from film to film", "method": "Plane-wave PAW DFT in our DFT code, at the one k-point (¼, ¼, ¼) and at the film's own fixed lattice. r²SCAN found the structures, with the middle of a smooth cutoff at 330 eV in the searches and then at 540 eV. HSE06, DD-PBE0 and HISS are single points at those structures, at 510 eV. DD-PBE0 has 1/ε∞ = 0.259 of exact exchange, by the film's calculated ε∞, and HISS is a double range-separated hybrid. An even number of electrons was relaxed without spin, and then tested for a lower magnetic state in r²SCAN, but not in the hybrids. \"HSE06, relaxed\" has each structure converged again in HSE06. The search alone was at the k-point (½, ½, ½). A site is named by the metals about its O in the perfect film. The proton was relaxed from three starts on every O, and from more on the lower ones, with no anneal of the film. The hydride was relaxed in holes throughout the cell, and again about the lowest. A minimum or a hop wasn't kept if its atoms that move over 0.5 Å are 20 or more, and form a chain across the cell, and so join their own images. A glass can relax for good when it's disturbed. So at low or limiting minima the defect was undone and the film relaxed, and any gain of over 0.05 eV was added back there, and at each minimum that is nearer to that film than to the first. That test can miss a gain, so a low site may still owe some of its depth to one. It can also find a gain that a form hadn't taken, which puts that form too high. At −1, H was also searched throughout the cell as a hydroxyl beside two electrons that metals trap, mostly by drawing two metals together as the O between them made way, or by making room for a lone pair on any Sn, Sb or Ge. That search was at (¼, ¼, ¼), and passed over any form whose undoing left the glass itself lower. Each such form has its own correction for images. It had no hops, so how fast it arises is unknown. Hops between those minima were then tried in rounds, the likeliest to carry the flow first, by nudged elastic bands or from guessed saddles, and each saddle was converged and relaxed down both sides. It gets the lesser of their gains, and lies no lower than either. A converged elastic band also joins its own ends, at its top, and a low one that failed to was run longer, with twice the images. A band can step over a narrow saddle or a gain, or pass through a minimum or a hop that spans the cell, and so may join its ends too low. The search paired only minima whose O lie within 3.5 Å in the perfect film, and tried at most two hops between two O. But the film can shift two O together, so a last stage also allowed pairs whose O lie further apart, and any hop that was guessed to be low. It tried those that were likely to lower the way across, in up to six rounds. The long-range barrier is the top of the lowest way that was found from a site to its own periodic image, over the cell's lowest site, without the zero-point energy. The diffusivity D is that of one defect in equilibrium on the whole periodic network, as the mean of three axes. The search aims at the lowest way in any direction, so D is often that of one channel, which repeats from cell to cell. Rates are from harmonic transition-state theory with quantum modes and no thermal expansion, times Skodje and Truhlar's tunnelling factor for a parabolic barrier. A prefactor is one saddle's rate divided by exp(−barrier/kT), so it includes the zero-point energy, which the barrier leaves out. Every method's rate has r²SCAN's prefactor, in which any other mode within 15 cm⁻¹ of zero counts as 15. The modes are the whole cell's, at the search's settings. A site's share of the time includes its vibrations' free energy, and a rate from the lowest site counts only for that site's share. Only the sites and saddles that matter most were converged at 540 eV, and have their own hybrids and modes. The rest keep the search's energies, moved as those moved on average, though a hybrid can reorder them by a few tenths of an eV. A step's free energy is never taken as lower than that of either end. Where unconverged minima more than halved D in that way, the weightiest were converged too. A missed hop would make D too low, and a missed deeper site too high. A real film also has rarer and deeper sites than one cell, and other defects that trap, so fewer defects should move more slowly there. A formation energy has the Fermi level at the same method's conduction edge, with the atoms at rest, counts O from ½O₂ and H from ½H₂, and has Kumagai and Oba's correction for a charge's images, as the mean over the cell's converged structures at that charge. The level is the Fermi level at which the lowest forms that were found at the two charges tie, wherever they lie in the cell. It's counted from that edge, so one in the gap is negative. D at the edge is for the Fermi level at the conduction edge, if the proton freely becomes the cell's lowest hydride or, where that was searched, its lowest hydroxyl beside two trapped electrons, which are assumed not to move. It counts H's own three modes in each. A hydride can in fact hop, which may raise it by several decades where the (+1/−1) level is in the gap, while a lower form at −1 would lower it. A metal counts as bonded to O and to H within 2.65 and 2.45 Å for In, 2.35 and 2.2 Å for Ga, 2.6 and 2.35 Å for Sn and 2.5 and 2.25 Å for Zn. A bond to O is broken or made if it passes that by 0.15 Å on both sides.", "film's_making": "The film is modelled by 6 cubic and periodic cells of 145 atoms, with no surface and no hydrogen of their own. They're fully oxidised (In at +3, Ga at +3, Sn at +4, Zn at +2), so no cation dopes them, and they have no carriers. A learned potential cooled each from a melt, at 30 K/ps from 1,900 to 700 K, at no pressure. Its cations began mixed at random, and cells so small can't show whether they would separate. 1 more of this film's cells was dropped for beginning to crystallise. r²SCAN relaxed the cells to zero pressure, though a cube keeps a shear stress, mostly of 1 to 2 GPa, and aged them: it put a vacancy (neutral, and +2) or a proton at each O, or a hydride beside each metal atom, relaxed, undid that and relaxed again, and kept forms that were over 0.04 eV lower with no O–O or metal–metal bond. A wider search can still find lower ones. A sputtered or ALD film isn't made so, and its structure may differ.", "known_errors": "The following tests are of the same methods in amorphous In–Ga–Zn oxides, and not in this film. In six cells of different compositions, r²SCAN's search went on with more starts at every O and about 70% more hops, but within its limits on which minima it pairs. That moved the barrier by at most 0.04 eV (3%), and D at 300 °C by at most 0.4 of a decade. An anneal by a learned potential, of 32 ps at up to 900 K, then led to a deeper site in two, by 0.12 and 0.18 eV (9 and 15% of the barrier, and about a decade in D), or in all six, by up to 0.5, if changes that span the cell count. In 14 cells the lowest site and the two weightiest saddles were converged again in a cell eight times as large, in r²SCAN at the lower cutoff and with no new search. The heights of 27 saddles moved by 0.12 eV (root mean square; 9% of the mean barrier), and by up to 0.3, while 1 didn't converge. None of those cells was of lowered density. Some of a site's depth in a hybrid may be a gain of the film's that r²SCAN lacks. The remaining tests were of single hops in such films. At the full cutoff and with opposite finite differences, 12 hops' r²SCAN prefactors moved by 0.08 of a decade (root mean square; 20%), but the harmonic approximation itself wasn't tested. At the same structures, 31 r²SCAN barriers differed in VASP by 0.05 eV (root mean square; 6%). Against the RPA at the same structures, 36 barriers of defects with H were on average 12% lower in r²SCAN, and 7 to 8% in HSE06 and DD-PBE0, while HISS's scattered by 12%. For 24 of bare vacancies, the root mean square difference was 5% in HSE06 and DD-PBE0, 10% in r²SCAN and 14% in HISS.", "lab_check": "Nothing that this method gives for defects in this film has been checked against measurements. Against six measured amorphous oxides with Sn or Mg, HSE06's gaps were on average 31% too narrow, and HISS's and DD-PBE0's 12 and 15% off (root mean squares). What follows is of the same method in oxides of In, Ga and Zn alone. For H⁺ in crystalline In₂O₃, HSE06's diffusivity at 450 °C was 6 times the measured one, within our bar of 30 times, but its activation energy was 44% (0.21 eV) too high, which misses our bar of 25%. In amorphous InGaZnO₄, HSE06's diffusivity (a geometric mean of eight cells) was off from four measured ones by a factor of 12 (from the logarithms' root mean square), within the bar of 30, being about 12 times too low at 100 °C and 19 times too high at 400. Its activation energy was 54% (0.44 eV) over the slope through those four, which misses the bar of 25%, and the other methods' were 46 to 68% over. The search was widened after the first comparison, in which HSE06 had a factor of 14 and 61%. The four are from one study, by way of a later paper's figure, of films rich in H whose ratio we took to be 1:1:1, and don't lie on one line: deuterium's slope up to 200 °C is 0.89 eV, and H's from 300 °C is 1.29. In crystalline ZnO, where we set no bar as measured slopes disagree, HSE06's diffusivity at 300 °C was about 85 times two measured ones, which traps may lower. Models of films' anneals and transistors' drift that were built on like calculations have missed their tests against measurements.", "cell": {"name": "cell 1", "atoms": "In20 Ga10 Sn10 Zn20 O85", "side_Å": 12.07, "film's_density_g/cm³": 6.36, "defects_per_cm³": "6e+20"}, "search": "387 relaxations and 360 tried hops gave 250 minima and 291 saddles that were kept. Of those, 7 sites and 10 tops were converged at 540 eV and kept, which in r²SCAN at 300 °C have 98% of the defect's time and 70% of the resistance. The main ones are given.", "lowest_sites": [{"site": "O 72 (In2Zn2)", "hydrogen": [{"nearest_O_Å": 0.983, "next_O_Å": 2.02, "between_those_O_Å": 2.88, "nearest_O's_metals": "Zn at 2.07 Å (4 O), In at 2.27 Å (6 O), In at 2.27 Å (6 O)", "Bader_charge_e": 0.61}], "film's_change": {"furthest_move": "O by 0.58 Å", "move_over_0.5_Å": "1 O", "bonds_broken": "1 Zn–O"}, "over_the_lowest_eV": {"r²SCAN": 0.0, "HSE06": 0.05, "DD-PBE0": 0.05, "HISS": 0.09, "HSE06, relaxed": 0.05}, "share_of_the_defect's_time_in_r²SCAN": {"100 °C": "48%", "400 °C": "32%"}}, {"site": "O 136 (GaZn2)", "hydrogen": [{"nearest_O_Å": 0.981, "next_O_Å": 1.97, "between_those_O_Å": 2.93, "nearest_O's_metals": "Ga at 1.92 Å (5 O), Zn at 2.15 Å (5 O)", "Bader_charge_e": 0.61}], "film's_change": {"furthest_move": "Zn by 1.30 Å", "move_over_0.5_Å": "1 Zn", "bonds_broken": "2 Zn–O", "bonds_made": "1 Zn–O"}, "over_the_lowest_eV": {"r²SCAN": 0.01, "HSE06": 0.0, "DD-PBE0": 0.0, "HISS": 0.0, "HSE06, relaxed": 0.0}, "share_of_the_defect's_time_in_r²SCAN": {"100 °C": "38%", "400 °C": "32%"}}], "lowest_way_across_in_r²SCAN": {"steps": 16, "sites": "O 116 (InSn2), O 78 (In3Zn), O 82 (InSnZn), O 119 (In2Zn2), O 136 (GaZn2), O 72 (In2Zn2), O 96 (InSnZn2), O 132 (GaSnZn), O 85 (InSnZn), O 116 (InSn2)"}, "limiting_steps": [{"step": "the proton turns on its O", "top": "a saddle", "sites": ["InGaSn"], "H_moves_Å": 2.41, "film's_change": {"furthest_move": "O by 0.43 Å"}, "hydrogen": [{"nearest_O_Å": 0.966, "next_O_Å": 2.28, "between_those_O_Å": 2.66, "nearest_O's_metals": "Ga at 1.91 Å (5 O), Sn at 2.16 Å (6 O)", "Bader_charge_e": 0.57}], "atoms_within_3.5_Å_of_the_moving_H_xyz": "H 0.00 0.00 0.00; O 0.27 0.45 0.81; O 1.83 -1.25 -0.51; Sn 2.41 0.40 0.51; In -2.46 -0.32 -0.22; Ga -0.90 1.54 1.86; O -1.04 -1.92 -1.38; O -0.34 2.27 -1.35; O -2.33 1.69 0.60; In 0.92 -1.74 -2.33; O 2.45 1.29 -1.35; O 0.87 -2.29 1.87; O -2.44 -1.94 1.07; O -1.68 0.18 2.84; O 0.27 0.12 -3.34; O -2.66 0.42 -2.09; O 2.15 2.42 1.10; In -1.01 -3.31 0.22", "imaginary_wavenumber_cm⁻¹": 391, "over_the_lowest_site_eV": {"r²SCAN": 1.33, "HSE06": 1.46, "DD-PBE0": 1.48, "HISS": 1.64, "HSE06, relaxed": 1.45}, "prefactor_from_r²SCAN's_lowest_site_THz": {"100 °C": 290.0, "200 °C": 260.0, "300 °C": 250.0, "400 °C": 240.0}, "share_of_the_network's_resistance_in_r²SCAN": {"100 °C": "52%", "400 °C": "16%"}}, {"step": "the proton moves to another O", "top": "a saddle", "sites": ["GaSnZn", "InSnZn"], "H_moves_Å": 2.22, "film's_change": {"furthest_move": "Ga by 1.05 Å", "move_over_0.5_Å": "1 Ga and 1 In", "bonds_broken": "1 In–O and 2 Ga–O", "bonds_made": "1 In–O and 1 Ga–O"}, "hydrogen": [{"nearest_O_Å": 1.192, "next_O_Å": 1.25, "between_those_O_Å": 2.37, "nearest_O's_metals": "Sn at 2.08 Å (6 O), Ga at 2.13 Å (6 O), In at 2.30 Å (6 O)", "Bader_charge_e": 0.58}], "atoms_within_3.5_Å_of_the_moving_H_xyz": "H 0.00 0.00 0.00; O 1.16 -0.20 -0.16; O -1.19 0.02 -0.37; Sn 0.22 -0.83 -1.90; O 0.43 2.30 0.26; Ga 1.46 1.14 1.46; Zn -2.04 -1.32 0.72; In -1.66 1.71 1.10; O -0.25 0.94 2.50; O -0.63 -1.99 1.82; In 1.52 -2.17 0.97; O 1.75 -0.54 2.31; O -0.25 0.90 -2.83; O 1.18 -2.58 -1.06; Sn 0.14 2.59 -1.79; Ga 0.00 -0.88 3.22; O -1.30 -2.03 -2.44; O -2.99 0.11 1.74", "imaginary_wavenumber_cm⁻¹": 909, "over_the_lowest_site_eV": {"r²SCAN": 1.37, "HSE06": 1.5, "DD-PBE0": 1.53, "HISS": 1.77, "HSE06, relaxed": 1.51}, "prefactor_from_r²SCAN's_lowest_site_THz": {"100 °C": 4600.0, "200 °C": 1600.0, "300 °C": 870.0, "400 °C": 580.0}, "share_of_the_network's_resistance_in_r²SCAN": {"100 °C": "11%", "400 °C": "17%"}, "sets_the_barrier_in": ["HSE06", "DD-PBE0"]}, {"step": "the proton moves to another O", "top": "a saddle", "sites": ["InZn3", "SnZn3"], "H_moves_Å": 3.02, "film's_change": {"furthest_move": "Zn by 1.10 Å", "move_over_0.5_Å": "1 Zn and 2 O", "bonds_broken": "1 In–O and 1 Zn–O", "bonds_made": "2 In–O and 1 Zn–O"}, "hydrogen": [{"nearest_O_Å": 1.199, "next_O_Å": 1.22, "between_those_O_Å": 2.41, "nearest_O's_metals": "Zn at 1.93 Å (4 O), Zn at 1.96 Å (4 O), In at 2.33 Å (6 O)", "Bader_charge_e": 0.62}], "atoms_within_3.5_Å_of_the_moving_H_xyz": "H 0.00 0.00 0.00; O -0.95 0.73 0.07; O 1.03 -0.65 -0.03; Zn 1.55 1.32 -0.74; Zn -2.00 -0.88 0.47; O 1.30 1.13 2.16; Zn 1.14 -2.31 -1.01; In -0.82 1.28 2.34; Sn 2.45 -0.57 1.51; O -1.60 -0.70 2.37; O -1.53 -2.59 -0.36; Zn -2.40 1.90 -0.43; O 1.83 0.61 -2.50; O 1.31 2.95 0.10; O 1.28 -1.87 2.55; O -2.27 -0.53 -2.50; O 3.41 0.68 0.10", "imaginary_wavenumber_cm⁻¹": 706, "over_the_lowest_site_eV": {"r²SCAN": 1.38, "HSE06": 1.46, "DD-PBE0": 1.47, "HISS": 1.63, "HSE06, relaxed": 1.47}, "prefactor_from_r²SCAN's_lowest_site_THz": {"100 °C": 490.0, "200 °C": 190.0, "300 °C": 110.0, "400 °C": 71.0}, "share_of_the_network's_resistance_in_r²SCAN": {"100 °C": "2%", "400 °C": "12%"}}, {"step": "the proton moves to another O", "top": "a saddle", "sites": ["InZn3", "InSnZn2"], "H_moves_Å": 2.49, "film's_change": {"furthest_move": "Zn by 0.84 Å", "move_over_0.5_Å": "2 Zn", "bonds_broken": "2 Zn–O", "bonds_made": "2 In–O and 1 Zn–O"}, "hydrogen": [{"nearest_O_Å": 1.17, "next_O_Å": 1.26, "between_those_O_Å": 2.42, "nearest_O's_metals": "Sn at 2.05 Å (5 O), Zn at 2.10 Å (4 O), In at 2.17 Å (5 O)", "Bader_charge_e": 0.61}], "atoms_within_3.5_Å_of_the_moving_H_xyz": "H 0.00 0.00 0.00; O -0.54 0.60 0.84; O 0.77 -0.69 -0.72; Zn -0.62 -0.35 -1.97; In 1.02 -0.43 1.94; Zn 0.28 2.51 0.53; O -0.81 1.83 -1.66; Zn 0.87 -2.63 -0.21; O 0.31 -2.35 1.63; Sn -2.48 0.56 1.52; O -2.52 -0.32 -1.62; O 1.67 1.68 1.91; Zn 2.75 -0.61 -1.26", "imaginary_wavenumber_cm⁻¹": 789, "over_the_lowest_site_eV": {"r²SCAN": 1.53, "HSE06": 1.53, "DD-PBE0": 1.54, "HISS": 1.63, "HSE06, relaxed": 1.49}, "prefactor_from_r²SCAN's_lowest_site_THz": {"100 °C": 12000.0, "200 °C": 5000.0, "300 °C": 3000.0, "400 °C": 2100.0}, "share_of_the_network's_resistance_in_r²SCAN": {"100 °C": "8%", "400 °C": "5%"}, "sets_the_barrier_in": ["HISS", "HSE06, relaxed"]}, {"step": "the proton moves to another O", "top": "a saddle", "sites": ["InSnZn", "InSn2"], "H_moves_Å": 1.48, "film's_change": {"furthest_move": "In by 0.42 Å", "bonds_broken": "1 In–O", "bonds_made": "1 In–O"}, "hydrogen": [{"nearest_O_Å": 1.149, "next_O_Å": 1.32, "between_those_O_Å": 2.36, "nearest_O's_metals": "Sn at 2.10 Å (6 O), Sn at 2.13 Å (6 O), In at 2.17 Å (5 O)", "Bader_charge_e": 0.61}], "atoms_within_3.5_Å_of_the_moving_H_xyz": "H 0.00 0.00 0.00; O 0.69 0.26 -0.88; O -0.13 -0.71 1.11; Sn 1.53 -1.50 -0.01; O -0.84 2.02 0.26; Sn 1.26 2.06 0.04; In -1.93 -1.81 -0.37; O -0.03 -2.65 -0.69; O -1.85 -0.44 -2.00; O 1.43 1.46 2.00; In 0.06 -0.20 -2.90; In -2.55 1.33 -0.82; Zn -0.81 -1.97 2.43; O 3.04 -0.62 1.01; In -0.49 1.07 3.06; O -3.28 -0.28 0.43", "imaginary_wavenumber_cm⁻¹": 915, "over_the_lowest_site_eV": {"r²SCAN": 1.39, "HSE06": 1.47, "DD-PBE0": 1.49, "HISS": 1.65, "HSE06, relaxed": 1.47}, "prefactor_from_r²SCAN's_lowest_site_THz": {"100 °C": 760.0, "200 °C": 340.0, "300 °C": 210.0, "400 °C": 150.0}, "share_of_the_network's_resistance_in_r²SCAN": {"100 °C": "0%", "400 °C": "0%"}, "sets_the_barrier_in": ["r²SCAN"]}], "long-range_barrier_eV": {"r²SCAN": 1.39, "HSE06": 1.5, "DD-PBE0": 1.52, "HISS": 1.63, "HSE06, relaxed": 1.49}, "its_range_across_methods": {"eV": 0.24, "percent_of_their_mean": 16}, "that_barrier_plus_the_lowest_site's_formation_energy_eV": {"r²SCAN": 0.17, "HSE06": 0.36, "DD-PBE0": 0.71, "HISS": 0.78, "HSE06, relaxed": 0.38}, "level_(+1/−1)_between_the_lowest_forms,_with_H⁻_alone_at_−1,_from_the_conduction_edge_eV": {"r²SCAN": 1.3, "HSE06": 1.21, "DD-PBE0": 0.88, "HISS": 0.87, "HSE06, relaxed": 1.18}, "that_level_with_the_lower_of_H⁻_and_a_hydroxyl_beside_two_trapped_electrons_eV": {"r²SCAN": 1.04, "HSE06": 0.88, "DD-PBE0": 0.55, "HISS": 0.54, "HSE06, relaxed": 0.84}, "methods_agree_on_that_one's_sign": true, "note_on_it": "In r²SCAN it rests on a shallow trap, whose electrons the band may take in a larger cell.", "diffusivity": {"100 °C": {"log10_of_D_in_cm²/s": {"r²SCAN": -18.3, "HSE06": -19.3, "DD-PBE0": -19.5, "HISS": -21.5, "HSE06, relaxed": -19.4}, "range_in_decades": 3.2, "log10_of_D_at_the_edge": "the same", "proton's_over_deuteron's_in_r²SCAN": 2.5}, "200 °C": {"log10_of_D_in_cm²/s": {"r²SCAN": -14.7, "HSE06": -15.5, "DD-PBE0": -15.6, "HISS": -17.2, "HSE06, relaxed": -15.5}, "range_in_decades": 2.5, "log10_of_D_at_the_edge": "the same", "proton's_over_deuteron's_in_r²SCAN": 2.2}, "300 °C": {"log10_of_D_in_cm²/s": {"r²SCAN": -12.4, "HSE06": -13.0, "DD-PBE0": -13.1, "HISS": -14.4, "HSE06, relaxed": -13.0}, "range_in_decades": 2.0, "log10_of_D_at_the_edge": "the same", "proton's_over_deuteron's_in_r²SCAN": 2.0}, "400 °C": {"log10_of_D_in_cm²/s": {"r²SCAN": -10.8, "HSE06": -11.2, "DD-PBE0": -11.3, "HISS": -12.4, "HSE06, relaxed": -11.3}, "range_in_decades": 1.6, "log10_of_D_at_the_edge": "the same", "proton's_over_deuteron's_in_r²SCAN": 1.8}}, "Arrhenius_fit_of_D": {"activation_energy_eV": {"r²SCAN": 1.25, "HSE06": 1.34, "DD-PBE0": 1.36, "HISS": 1.52, "HSE06, relaxed": 1.35}, "log10_of_D0_in_cm²/s": {"r²SCAN": -1.4, "HSE06": -1.2, "DD-PBE0": -1.2, "HISS": -1.0, "HSE06, relaxed": -1.2}}, "notes": ["The defect was undone at 47 minima of charge +1, and the film gained under 0.05 eV at each."], "run_times": ["rough r²SCAN relaxations of a search, in our DFT code, 53 runs (145 atoms): 30 to 246 s each on 4 vCPUs (AMD EPYC, Intel Xeon).", "rough r²SCAN searches for saddles, from guesses or nudged elastic bands, with their descents, in our DFT code, 359 runs (146 atoms): 64 to 2,577 s each on 4 vCPUs (AMD EPYC, Intel Xeon).", "rough r²SCAN nudged elastic bands with twice the images, and their saddles and descents, in our DFT code (146 atoms): 372 s on 8 vCPUs (AMD EPYC).", "r²SCAN relaxation and single point, in our DFT code, 7 runs (146 atoms): 112 to 363 s each on 8 vCPUs (AMD EPYC, Intel Xeon).", "single points in HSE06, DD-PBE0, HISS, with the search for lower states, in our DFT code, 9 runs (146 atoms): 35 to 42 s each on one H100.", "HSE06 relaxation and single point, in our DFT code, 2 runs (146 atoms): 23 to 24 s each on one H100.", "the whole cell's rough r²SCAN force constants, by finite differences, in our DFT code, 10 runs (146 atoms): 1,809 to 4,588 s each on 16 vCPUs (AMD EPYC, AMD EPYC 9755, Intel Xeon).", "single points in HSE06, DD-PBE0, HISS, with the search for lower states, in our DFT code, 8 runs (146 atoms): 648 to 1,486 s each on 16 vCPUs (AMD EPYC, AMD EPYC 9755, Intel Xeon).", "HSE06 relaxation and single point, in our DFT code, 5 runs (146 atoms): 337 to 843 s each on 16 vCPUs (AMD EPYC, AMD EPYC 9755, Intel Xeon).", "r²SCAN saddle search and single point, in our DFT code, 10 runs (146 atoms): 143 to 664 s each on 8 vCPUs (AMD EPYC, AMD EPYC 9755, Intel Xeon).", "HSE06 saddle search and single point, in our DFT code, 3 runs (146 atoms): 518 to 1,165 s each on 16 vCPUs (AMD EPYC, Intel Xeon).", "the whole cell's rough r²SCAN force constants, by finite differences, in our DFT code, 7 runs (146 atoms): 104 to 167 s each on one H100.", "HSE06 saddle search and single point, in our DFT code, 7 runs (146 atoms): 26 to 47 s each on one H100.", "the molecule H₂ in each method, in our DFT code (2 atoms): 61 s on one H200."]}